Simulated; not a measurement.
{"formula": "Sc2FeGeC", "space_group": "P4/mmm", "property": "electric field gradients and quadrupole couplings", "method": {"name": "r²SCAN", "program": "dft", "known_error": "In our tests on 74 crystals, none a known magnet or with a U, 83 quadrupole couplings lay typically 10% from the measured ones, but small ones can be far off, and in four salts with nearly degenerate d orbitals Fe's Mössbauer splittings were mostly 1.6 to 3 times too large."}, "notes": ["The gradients are for atoms at rest. Vzz is the tensor's principal value of largest size. A coupling is the size of eQVzz/h, for the isotope's tabulated quadrupole moment Q (Stone, IAEA, INDC(NDS)-0833, 2021).", "The gradients are those of the magnetic state, whose order, uneven filling of the orbitals or slight distortion can give a site a gradient or an asymmetry that the structure's symmetry forbids. Where it makes a site's atoms differ, the largest is given. An NQR line leaves out the hyperfine field of that order, which would split it.", "The remaining notes are on the crystal's structure and ground state.", "r²SCAN puts the magnetic metals Cr, Fe and Co too low in energy beside many of their compounds, so one that has been made can seem unstable, most of all where that element is among its competing phases.", "r²SCAN can give a metal moments that are too large, or that the real one lacks, and can choose the wrong order."], "caution": "Some of these results are doubtful; see the notes after them.", "values": {"sites": {"Sc": {"Vzz_1e21_V_per_m2": -8.89, "asymmetry": 0.15, "Vzz_axis": "at right angles to c (towards a neighbouring C)", "isotope": "45Sc", "quadrupole_coupling_size_MHz": 47.3, "highest_NQR_line_MHz": 10.1}, "Fe": {"Vzz_1e21_V_per_m2": -9.42, "asymmetry": 0.16}, "Ge": {"Vzz_1e21_V_per_m2": -6.29, "asymmetry": 0.03, "isotope": "73Ge", "quadrupole_coupling_size_MHz": 29.8, "highest_NQR_line_MHz": 4.97}, "C": {"Vzz_1e21_V_per_m2": -0.79, "asymmetry": 0.17}}}, "structure": {"cell": {"a": 4.517, "c": 3.787}, "sites": [["Sc", "2e", 0, 0.5, 0.5], ["Fe", "1a", 0, 0, 0], ["Ge", "1c", 0.5, 0.5, 0], ["C", "1b", 0, 0, 0.5]], "relaxed_in": "r²SCAN", "starting_structure": "a calculated one from the Alexandria database"}, "ground_state": {"method": "r²SCAN", "program": "dft", "energy_above_hull_meV_per_atom": 28, "magnetic_order": "antiferromagnetic"}, "notes_on_the_results": {"notes": ["At Fe, Ge and C, a coarser mesh of k-points may change the gradient by up to a quarter, or by 0.04 × 10²¹ V/m² where it is small."]}, "run_times": {"this_property": ["r²SCAN single point with electric field gradients, 2 runs (10 atoms, spin-polarised): 54 s (1,296 k-points) and 59 s (2,430 k-points) on 16 vCPUs."]}}